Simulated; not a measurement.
{"formula": "LiTa3O8", "space_group": "Pmma", "property": "spin–orbit splittings at the band edges", "method": {"name": "r²SCAN with spin–orbit coupling", "program": "dft", "known_error": "In our tests on 11 semiconductors with no atom heavier than tellurium, r²SCAN's split-off energies were typically 5% under the measured ones (in Carrier and Wei, arXiv:cond-mat/0403409), while its gaps are usually too narrow, and its spin splittings have had only one test against measurement (Sakano et al., arXiv:1205.3005)."}, "notes": ["The bands, and so the gap, were made self-consistent with spin–orbit coupling, with no atom moved.", "The crystal has an inversion, which with time reversal keeps every level twofold, so no band's spins are split.", "Coordinates of k are in the reciprocal axes of the conventional cell.", "The remaining notes are on the crystal's structure and ground state.", "The gap in r²SCAN is typically 20 to 30% too narrow, by our tests."], "caution": "The crystal's structure or ground state is in some doubt; see the notes after the results.", "structure": {"cell": {"a": 16.938, "b": 3.885, "c": 8.965}, "sites": [["Li", "4i", 0.1359, 0, 0.154], ["Ta", "2f", 0.25, 0.5, 0.0427], ["Ta", "2f", 0.25, 0.5, 0.6792], ["Ta", "4j", 0.0588, 0.5, 0.813], ["Ta", "4j", 0.1308, 0.5, 0.3972], ["O", "2b", 0, 0.5, 0], ["O", "2e", 0.25, 0, 0.0612], ["O", "2e", 0.25, 0, 0.6817], ["O", "2f", 0.25, 0.5, 0.4486], ["O", "4i", 0.0649, 0, 0.8272], ["O", "4i", 0.1343, 0, 0.3731], ["O", "4j", 0.0227, 0.5, 0.3328], ["O", "4j", 0.1304, 0.5, 0.6128], ["O", "4j", 0.1605, 0.5, 0.1758], ["O", "4j", 0.1768, 0.5, 0.8676]], "relaxed_in": "r²SCAN", "starting_structure": "a calculated one from the Materials Project"}, "values": {"r²SCAN_gap_without_the_coupling_eV": 2.93, "r²SCAN_gap_with_the_coupling_eV": 2.88, "valence_top_at": "zone-boundary point k = (0, 0.5, 0.5)", "conduction_bottom_at": "Γ", "valence_spin_splitting_meV": 0, "valence_spin_splitting_coefficient_α_eV_Å": 0, "conduction_spin_splitting_meV": 0, "conduction_spin_splitting_coefficient_α_eV_Å": 0}, "ground_state": {"method": "r²SCAN", "program": "dft", "energy_above_hull_meV_per_atom": 33, "magnetic_order": "none"}, "notes_on_the_results": {"notes": ["Without the coupling, neither edge is a threefold level that lies clear of the other bands, so no split-off energy is given.", "The remaining notes are on the crystal's structure and ground state.", "The crystal's relaxation moved far from the starting structure.", "The crystal lies 33 meV per atom above another structure of this formula, one from the Materials Project in space group C2/c."]}, "run_times": {"this_property": ["r²SCAN+SOC single point with band energies (48 atoms, 16 k-points, with a search for the band edges over many further k-points): 50 s on 16 vCPUs (Intel Xeon)."]}}